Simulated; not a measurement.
{"formula": "Sc2Fe5SiB2", "space_group": "Pbam", "property": "orbital make-up of the electronic states", "method": {"name": "r²SCAN, with Löwdin's projections of the states", "program": "our DFT code", "known_error": "In our tests on 61 crystals, our DFT code and VASP agreed within 0.05 eV on a centre and 1 point on a share nine times in ten, but another choice of orbitals often changes a share by 10 to 60% of itself, and typically moves a centre by 0.1 eV, or by 0.3 for an early metal's d and 0.7 for a metal's p."}, "notes": ["Our DFT code projects the states on free atoms' orbitals, made orthogonal by Löwdin's method, and our own script averages over energy, so counts and shares are approximate.", "A shell's centre is the mean energy of the middle 80% of its filled states, over all its element's atoms, and its marks are the means around their 10% and 90% points. Its count includes its share of the bonds, so a formally empty shell has one too.", "Energies are from the Fermi level, and states are counted down to −12 eV, or −17 for Sc 3d, Si 3p and B 2p. A shell may have gaps between its marks, so its centre is a mean and needn't be a level. Weight in a distant band can pull a mark far out, and the centre too.", "Densities of states are of both spins, and are converged to about 5%, except beside narrow peaks and in dips. Those at the Fermi level are averaged over about 0.1 eV, so beside a steep edge they take in its tail.", "The rest of the states lies in shells that aren't named, such as most elements' outer s, or in no orbital, as between the atoms. Most metals' empty p shells aren't projected on, so their neighbours' counts and shares take in part of that weight.", "The d shell of Sc is wide enough to take in part of the neighbours' states, so its weight in the filled states and at the Fermi level can be too high.", "The remaining notes are on the crystal's structure and ground state.", "r²SCAN puts the magnetic metals Cr, Fe and Co too low in energy beside many of their compounds, so one that has been made can seem unstable, most of all where that element is among its competing phases.", "r²SCAN can give a metal moments that are too large, or that the real one lacks, and can choose the wrong order."], "caution": "The crystal's structure or ground state is in some doubt; see the notes after the results.", "values": {"filled_shells": {"Sc 3d": {"electrons_per_atom": 2.0, "centre_eV": -2.32, "lower_mark_eV": -6.1, "upper_mark_eV": -0.4}, "Fe 3d": {"electrons_per_atom": 6.9, "centre_eV": -2.26, "lower_mark_eV": -4.3, "upper_mark_eV": -0.6}, "Si 3p": {"electrons_per_atom": 3.1, "centre_eV": -4.11, "lower_mark_eV": -6.9, "upper_mark_eV": -1.5}, "B 2p": {"electrons_per_atom": 2.8, "centre_eV": -3.68, "lower_mark_eV": -6.0, "upper_mark_eV": -1.3}}, "states_at_the_fermi_level_per_eV_per_atom": 0.4, "mean_states_per_eV_per_atom_in_ranges_from_the_fermi_level": {"−1.5 to 0 eV": 0.91, "−0.3 to 0 eV": 0.55, "0 to 0.3 eV": 0.29, "0 to 1.5 eV": 0.6}, "shares_at_the_fermi_level_percent": {"Fe 3d": 67, "Sc 3d": 15, "B 2p": 4, "Si 3p": 2, "the rest": 12}, "states_at_the_fermi_level_per_eV_per_atom_of_its_element": {"Sc 3d": 0.29, "Fe 3d": 0.53, "Si 3p": 0.086, "B 2p": 0.086}}, "structure": {"cell": {"a": 8.479, "b": 8.927, "c": 3.007}, "sites": [["Sc", "4g", 0.1925, 0.1518, 0], ["Fe", "2b", 0, 0, 0.5], ["Fe", "4h", 0.0443, 0.7112, 0.5], ["Fe", "4h", 0.2132, 0.4117, 0.5], ["Si", "2c", 0, 0.5, 0], ["B", "4g", 0.1121, 0.8714, 0]], "relaxed_in": "r²SCAN", "starting_structure": "a calculated one from the Alexandria database"}, "ground_state": {"method": "r²SCAN", "program": "our DFT code", "energy_above_hull_meV_per_atom": 181, "magnetic_order": "antiferromagnetic", "kind_of_order_is_decided_in_this_method": false}, "notes_on_the_results": {"notes": ["Within 1.5 eV of the Fermi level the density of states, per eV and atom and averaged over about 0.1 eV, is highest (1.15) at −1.30 eV. Within 1.5 eV of the Fermi level it is lowest (0.27) at +0.15 eV.", "The remaining notes are on the crystal's structure and ground state.", "The crystal's relaxation began in space group P4/mbm with 20 atoms in the primitive cell, and didn't keep that symmetry.", "The magnetic order is undecided, since the lowest states are too close to rank with confidence.", "Against the structure on which the magnetic orders were first compared, the lowest one's relaxation strains the crystal by up to 2.6% and shifts atoms by up to 0.25 Å."]}, "run_times": {"this_property": ["Our DFT code, r²SCAN single point with density of states (20 atoms, 240 k-points, 1,408-point k-mesh for the density of states, spin-polarised): 6.2 min on 16 vCPUs (Intel Xeon)."]}}